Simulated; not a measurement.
{"material": "amorphous Co₇₈Nb₁₅B₇", "nominal_atomic_percent": {"B": 7.0, "Co": 78.0, "Nb": 15.0}, "how_its_cells_were_made": "The learned potential PET-OMat-S 1.0 cooled 4 melts of about 100 atoms (starting temperature 3100 to 3500 K) at 85 to 97 K/ps, with its pressure corrected to DFT's, to 45% of their starting temperature, and then to 300 K in a few ps. VASP, in r²SCAN at one k-point, with collinear spin from a ferromagnetic start, then relaxed each glass's atoms and volume at 0 K. So fast a quench leaves more disorder than a real glass has, and the composition may really crystallise or unmix.", "cell": "Number 4 of 4. One cell's values scatter about the glass's.", "atoms_in_the_cell": {"B": 7, "Co": 78, "Nb": 15}, "structure": {"method": "A learned potential's quench, relaxed in r²SCAN by VASP.", "cubic_cell_side_angstrom": 10.494, "positions_angstrom": {"B": [[0.77, 6.23, 6.45], [6.42, 8.69, 1.53], [8.64, 2.83, 2.34], [9.45, 0.16, 4.52], [6.14, 4.09, 5.24], [7.52, 8.22, 8.17], [3.29, 6.4, 3.11]], "Co": [[1.65, 7.86, 7.3], [5.89, 2.0, 9.79], [4.45, 4.9, 3.91], [9.65, 5.12, 7.01], [2.86, 7.34, 1.1], [8.61, 8.98, 1.31], [8.66, 4.96, 2.63], [5.6, 3.41, 7.14], [6.15, 9.46, 7.43], [4.66, 0.67, 6.49], [1.4, 5.47, 0.1], [3.49, 4.97, 1.71], [10.1, 1.47, 8.43], [0.71, 7.59, 4.89], [4.37, 0.05, 9.23], [1.56, 1.26, 2.13], [5.88, 7.04, 8.39], [10.02, 2.04, 0.61], [5.3, 9.52, 5.02], [8.14, 1.84, 9.49], [9.49, 10.46, 10.28], [8.58, 10.14, 7.89], [6.65, 1.22, 7.68], [1.18, 3.25, 9.41], [9.01, 8.29, 9.52], [8.14, 3.13, 7.43], [10.27, 7.82, 2.52], [9.71, 0.42, 2.37], [9.04, 8.73, 4.29], [2.55, 8.94, 9.63], [7.31, 5.29, 6.6], [2.86, 6.76, 9.18], [4.58, 7.46, 4.41], [5.77, 0.94, 3.72], [5.2, 3.63, 0.71], [2.66, 9.08, 5.39], [7.81, 3.52, 0.63], [5.33, 0.63, 1.25], [5.08, 5.77, 6.04], [6.74, 5.68, 4.09], [1.81, 5.04, 7.87], [5.13, 6.99, 2.17], [9.09, 6.37, 4.59], [10.48, 3.22, 2.93], [4.52, 2.61, 4.96], [4.01, 2.46, 2.43], [0.41, 9.33, 8.7], [9.04, 1.42, 6.17], [8.23, 6.31, 8.57], [2.43, 1.51, 5.96], [10.19, 4.22, 0.9], [0.66, 7.71, 0.13], [4.76, 6.1, 10.4], [6.56, 5.39, 1.49], [7.23, 9.79, 3.07], [1.86, 3.34, 1.24], [4.74, 8.57, 0.18], [7.64, 1.16, 1.36], [3.28, 4.26, 9.87], [0.89, 9.6, 1.31], [6.87, 7.36, 0.07], [7.55, 10.23, 5.54], [3.19, 4.16, 6.19], [9.37, 4.04, 9.17], [4.27, 5.28, 8.06], [3.54, 1.96, 0.2], [8.21, 1.53, 3.81], [0.37, 1.63, 4.46], [4.84, 9.26, 2.7], [2.63, 10.28, 7.63], [0.75, 9.72, 3.73], [0.18, 6.52, 8.72], [0.66, 4.85, 5.05], [2.7, 6.4, 5.29], [3.17, 10.08, 1.19], [7.65, 7.33, 2.72], [6.74, 2.1, 5.55], [2.51, 8.26, 3.16]], "Nb": [[0.61, 2.95, 6.76], [6.59, 4.61, 9.18], [3.19, 0.46, 3.86], [6.9, 9.92, 9.87], [2.29, 3.37, 3.96], [4.11, 8.18, 7.18], [6.91, 7.71, 5.72], [1.57, 0.82, 9.86], [1.0, 5.76, 2.73], [6.4, 3.31, 2.97], [9.48, 7.84, 6.85], [0.48, 10.25, 6.28], [9.03, 6.25, 0.52], [3.54, 2.42, 8.1], [8.71, 3.79, 4.89]]}}, "density": {"method": "The volume that VASP's r²SCAN gave after the learned potential's quench.", "known_error": "Against 31 measured amorphous metals it was 3% high on average, and its root-mean-square error in a change was 9%.", "g_per_cm3": 8.72}}